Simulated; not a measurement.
{"formula": "KNiUS3", "space_group": "Cmcm", "property": "band gap", "method": {"name": "HSE06, without phonons or spin–orbit coupling", "program": "dft", "known_error": "We have no test on such magnets, and in our tests on four magnetic dioxides of actinides HSE06 missed the measured gap by 0.3 eV on average."}, "notes": ["HSE06 can open a false gap in a magnetic chalcogenide, pnictide or intermetallic compound of V, Cr, Fe, Co or Ni that is really a metal, or make a real gap far too wide: in one of our tests three times the measured one.", "HSE06 with spin–orbit coupling isn't set up here for magnets.", "Spin–orbit coupling, which is left out, splits a partly filled f shell, and may change this gap markedly.", "Coordinates of k are in the reciprocal axes of the conventional cell.", "The remaining notes are on the crystal's structure and ground state.", "A partly filled 5f shell has several states in r²SCAN, and a calculation can end in one that is up to 0.1 eV per atom above the lowest, with another gap and another ranking of the magnetic orders.", "The ground state's moments on uranium are the spins alone, without the orbital moments that spin–orbit coupling brings. The real moments on uranium, and their order, may be quite different, or they may vanish.", "r²SCAN puts the filled 5f levels of uranium too high and the empty ones too low, which can close a gap, and then makes its magnetic order unreliable.", "Without a U, r²SCAN can turn an insulating sulfide or selenide with moments into a metal, as r²SCAN did GaV₄S₈ in our tests, though most such metals had no gap in HSE06 either.", "r²SCAN can give a metal moments that are too large, or that the real one lacks, and can choose the wrong order."], "caution": "The crystal's structure or ground state is in some doubt; see the notes after the results.", "values": {"band_gap_eV": 1.75, "gap_type": "direct", "valence_top_at": "zone-boundary point k = (0, 1, 0)", "conduction_bottom_at": "zone-boundary point k = (0, 1, 0)", "least_direct_gap_eV": 1.75, "band_gap_with_spin_orbit_eV": null}, "structure": {"cell": {"a": 3.902, "b": 13.905, "c": 10.216}, "sites": [["K", "4c", 0, 0.2579, 0.25], ["Ni", "4c", 0, 0.5296, 0.25], ["U", "4a", 0, 0, 0], ["S", "4c", 0, 0.9429, 0.25], ["S", "8f", 0, 0.3768, 0.5687]], "relaxed_in": "r²SCAN", "starting_structure": "a calculated one from the Open Quantum Materials Database"}, "ground_state": {"method": "r²SCAN", "program": "dft", "energy_above_hull_meV_per_atom": 0, "band_gap_eV": 0.0, "band_gap_with_spin_orbit_eV": 0.0, "magnetic_order": "ferrimagnetic", "kind_of_order_is_decided_in_this_method": false}, "notes_on_the_results": {"notes": ["Both edges belong to the majority spin.", "The structure was relaxed as a metal's, since r²SCAN leaves it no gap.", "The remaining notes are on the crystal's structure and ground state.", "The magnetic order is undecided, since the lowest states are too close to rank with confidence."]}, "run_times": {"this_property": ["HSE06 single point with band energies (12 atoms, 81 k-points, bands at 10 k-points, spin-polarised): 20 min on 16 vCPUs (Intel Xeon).", "HSE06 single point with band energies (12 atoms, 81 k-points, bands at 10 k-points, spin-polarised): 7.3 min on 32 vCPUs (AMD EPYC).", "PBEsol+U single point, 2 runs (12 atoms, 12 k-points, spin-polarised): 14 to 25 s each on 4 vCPUs (AMD EPYC).", "PBEsol+U search for the lowest filling of the orbitals (12 atoms, 12 k-points, spin-polarised, light settings): 44 s on 4 vCPUs (AMD EPYC).", "Together these used 9.3 vCPU-hours."]}}